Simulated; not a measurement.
{"property": "adsorption energy", "adsorbate": "SiH(NMe2)3", "adsorbate_name": "tris(dimethylamino)silane", "adsorbate_formula": "C6H19N3Si", "surface": "bare monoclinic ZrO₂(-111)", "series": ["Adsorption of the dimethylaminosilanes on bare monoclinic ZrO₂(-111), changing the number of amino groups", "Adsorption of SiH(NMe2)3 on bare oxides, changing the oxide", "Adsorption of SiH(NMe2)3 on monoclinic ZrO₂(-111), changing how the surface is ended"], "definition": "The energy of the slab with one adsorbate, less those of the relaxed clean slab and the free adsorbate, so that a negative one means binding. It has no zero-point, thermal or spin–orbit term.", "method": "Plane-wave PAW DFT, with a dipole correction and Gaussian smearing of 0.01 eV, extrapolated to none. r²SCAN+rVV10 relaxed the slabs at a cutoff of 570 eV with the Γ point. rev-vdW-DF2, RPBE-D3, HSE06-D3 and ωB97M-V are self-consistent single points on those structures, at 510 eV (570 for ωB97M-V). D3 is the dftd3 library's, with zero damping for RPBE and Becke–Johnson damping for HSE06. The free adsorbate is in a box, at Γ, relaxed from a conformer that the learned potential OrbMol chose. The DFT code's cutoffs are the middle of a smooth edge, and its single points have its search for lower electronic states. The slab's runs have no spin, and that with the adsorbate was tested for a magnetic state.", "slab": "The slab was cut from the bulk crystal, with 3 trilayers, of which the lowest is held. Its back is bare and relaxed. Its cell has 72 O and 36 Zr, and one adsorbate on one side, which is 0.75 per nm².", "search": "The learned potential PET-MAD with D3 and another learned potential proposed poses from 240 starts and 48 further moves. DFT took a few steps in 10 trials, and went on to relax 5. The search was for the whole molecule, and didn't look for its reactions, whose products may lie much lower. Starts were put in contact, so a barrier may lie between the gas and a structure here.", "known_errors": "Against 25 measured energies of small molecules on bare MgO, TiO₂ and ZnO, r²SCAN+rVV10 passed our check. It missed them by 0.12 eV on average (20% of their mean), always binding too strongly, and changes between like cases by 0.08 eV (23%). The other methods' errors in the energies were 9% in rev-vdW-DF2, 17% in RPBE-D3, 24% in HSE06-D3 and 19% in ωB97M-V. None of those adsorbates had Si, so this case counts as unchecked. In 76 adsorptions of molecules on silicon and, less often, its oxide and nitride, mostly weak ones, the mean differences from our values corrected to CCSD(T) were 8% (0.05 eV) for r²SCAN+rVV10, 10% for rev-vdW-DF2, 12% for ωB97M-V, 15% for RPBE-D3 and 17% for HSE06-D3. In 70 random cases, two searches that were at least as thorough as this one differed by over 0.05 eV in five (by up to 1.2 eV, or about 50%), and in a sixth only one of them found a minimum with the molecule whole. So a lower structure is missed in a few per cent or more. In 25 cases, 1.3 to 2 times the area moved the energy by 0.02 eV on average (1%), and 0.19 at most. In 27 cases on nine crystalline faces, a slab half as thick again moved it by 0.01 eV on average (1%) and 0.08 at most, but on rutile TiO₂(110) the thickness moved it by up to 0.3 eV (12%).", "adsorption_energy_eV": {"r²SCAN+rVV10": -1.88, "rev-vdW-DF2": -1.47, "RPBE-D3": -1.41, "HSE06-D3": -2.12, "ωB97M-V": -2.07}, "agreement": "The 5 functionals agree on the sign. They span 0.71 eV, or 38% of r²SCAN+rVV10's value.", "log10_of_the_desorption_rate_per_s": {"about": "Only an estimate, which takes the binding energy for the barrier. Its prefactor of 1e16 per second is assumed, and could be off by two or three powers of ten. Each 0.1 eV of error in the energy is about another, and r²SCAN+rVV10 mostly binds too strongly, so the true rate is probably higher, and may lie outside the range. A reaction may come first.", "150 °C": {"r²SCAN+rVV10": -6, "range_over_the_functionals": [-9, -1]}, "300 °C": {"r²SCAN+rVV10": -1, "range_over_the_functionals": [-3, 4]}}, "in_r²SCAN+rVV10": {"geometry": {"about": "A bond here is a distance within 0.4 Å of the sum of two covalent radii, or 0.3 Å with H.", "binding": "2 of its N are each bonded to 1 Zr of the surface; its Si is bonded to 1 O of the surface.", "bonds_to_the_surface": {"adsorbate N (which had bonds to 2 C and 1 Si) to surface Zr (which had bonds to 6 O)": {"ang": [2.27, 2.4], "bond_index_ICOBI": [0.53, 0.41]}, "adsorbate Si (which had bonds to 1 H and 3 N) to surface O (which had bonds to 2 Zr)": {"ang": [1.7], "bond_index_ICOBI": [0.7]}}, "height_of_its_lowest_N_over_the_outermost_O_ang": 0.98, "its_most_changed_bonds_free_and_adsorbed_ang": {"Si–N": [[1.718, 2.005], [1.713, 1.958], [1.716, 1.727]], "C–N": [[1.446, 1.475], [1.448, 1.473], [1.447, 1.471], [1.449, 1.466]], "Si–H": [[1.49, 1.504]]}, "largest_move_in_the_slab_but_for_H_ang": {"O": 0.4}, "shortest_distance_to_its_periodic_images_ang": 4.47}, "parts_of_the_energy_eV": {"straining_the_slab": 1.82, "straining_the_adsorbate": 4.25, "between_its_periodic_images_without_the_slab": 0.0, "joining_the_two_in_those_shapes": -7.95}, "rVV10's_term_within_the_whole_eV": -0.87, "bader_charges_e": {"net_on_the_adsorbate's_atoms": 0.21, "at_its_closest_bonds_before_and_after": {"adsorbate Si (which had bonds to 1 H and 3 N)": [3.12, 3.12], "surface O (which had bonds to 2 Zr)": [-1.21, -1.51], "adsorbate N (which had bonds to 2 C and 1 Si)": [-1.53, -1.36], "surface Zr (which had bonds to 6 O)": [2.65, 2.65]}}, "dipole_of_the_free_adsorbate_debye": 0.69, "shift_of_the_vacuum_level_on_adsorption_eV": -0.42, "other_relaxed_structures": [{"binding": "1 of its H is bonded to 1 Zr of the surface; its Si is bonded to 1 O of the surface; 2 of its N are each bonded to 1 Zr of the surface.", "closest_bonds": ["adsorbate H (which had bonds to 1 Si) to surface Zr (which had bonds to 6 O), 2.02 Å", "adsorbate Si (which had bonds to 1 H and 3 N) to surface O (which had bonds to 3 Zr), 1.76 Å"], "energy_from_the_same_zero_eV": -1.87}, {"binding": "It is split into C6H18N3Si (bonded to the surface's O and Zr) and H (bonded to the surface's O). Within the adsorbate 1 Si–H bond opened.", "energy_from_the_same_zero_eV": 0.25}], "structure": {"about": "In Å, from the slab's nearest atom, with z along the outward normal.", "cell_ang": [[11.97, 0.0, 0.0], [-4.981, 11.115, 0.0], [0.0, 0.0, 30.0]], "adsorbate": ["Si -0.16 1.06 1.32", "H -0.76 2.40 1.63", "C 1.49 3.38 1.55", "N 1.46 2.06 0.88", "C 2.62 1.32 1.40", "H 1.50 3.27 2.64", "H 0.64 4.00 1.27", "H 2.42 3.92 1.28", "H 2.62 0.30 1.00", "H 2.54 1.22 2.49", "H 3.56 1.83 1.18", "C -3.02 1.33 2.00", "N -2.08 0.49 1.25", "C -2.19 -0.87 1.80", "H -2.90 2.38 1.72", "H -2.85 1.23 3.08", "H -4.06 1.04 1.80", "H -1.95 -0.85 2.87", "H -1.48 -1.54 1.31", "H -3.20 -1.27 1.67", "C 0.93 -1.03 2.84", "N 0.32 0.27 2.78", "C 0.13 0.87 4.07", "H 1.04 -1.45 1.84", "H 0.32 -1.73 3.43", "H 1.93 -1.00 3.30", "H 1.08 1.01 4.61", "H -0.35 1.85 3.98", "H -0.51 0.24 4.72"], "nearest_atoms_of_the_slab": ["O 0.00 0.00 0.00", "O 3.49 2.45 -0.95", "O 2.70 -1.23 -0.61", "Zr -1.97 0.67 -1.01", "O -3.01 2.58 -0.64", "Zr 1.43 2.80 -1.41", "O -3.05 -1.31 -0.79", "O 0.26 4.61 -1.20", "Zr 3.91 0.37 -1.32", "O -0.62 2.26 -1.22", "O -0.36 -2.71 -1.09", "O 3.37 6.26 -0.60", "Zr 4.51 4.37 -1.11", "O 1.84 0.82 -2.07", "O 6.03 3.48 -0.17", "Zr -2.43 -3.31 -1.32", "O 0.39 7.14 -0.13", "Zr 0.86 -1.11 -1.61", "Zr -1.76 4.08 -1.33", "O 5.94 0.94 -1.31", "O 2.57 4.44 -2.25", "O 5.15 -1.40 -1.06", "Zr -4.93 -0.88 -1.61", "Zr 1.47 6.30 -1.58", "Zr -4.87 2.65 -1.60", "O -3.69 0.73 -2.29"]}}, "orbital_levels_from_the_vacuum_eV": {"about": "A thin slab's edges differ from a thick crystal's, and may be those of either face. An empty level within 1.2 eV of the vacuum is left out.", "r²SCAN+rVV10": {"clean_slab_over_the_whole_zone": {"highest_filled": -6.85, "lowest_empty": -2.74}, "free_adsorbate": {"highest_filled": -4.91}, "with_the_adsorbate_on_the_mesh": {"highest_filled": -4.82, "lowest_empty": -2.28, "shares_of_those_on_the_adsorbate": [0.97, 0.0]}}, "HSE06": {"clean_slab_over_the_whole_zone": {"highest_filled": -7.54, "lowest_empty": -2.34}, "free_adsorbate": {"highest_filled": -5.6}, "with_the_adsorbate_on_the_mesh": {"highest_filled": -5.47, "lowest_empty": -1.89, "shares_of_those_on_the_adsorbate": [0.97, 0.0]}}}, "runs_below": "They are those on the slab with its adsorbate, and any that ran out of memory. The references' had like inputs, and are left out with their warnings. The first steps were stopped after six on purpose, which the DFT code can call a failure.", "run_times": ["relaxations with a learned potential, and not DFT (137 atoms): 50 s on one shared H100.", "search for poses with the learned potential PET-MAD-S 1.6.0 and D3 (137 atoms): 2,218 s on 16 vCPUs (AMD EPYC).", "r²SCAN+rVV10 first steps from several poses in the DFT code, 3 runs (137 atoms): 299 to 523 s each on 8 vCPUs (AMD EPYC).", "r²SCAN+rVV10 relaxation, 5 runs (137 atoms): 140 to 498 s each on 8 vCPUs (AMD EPYC).", "r²SCAN+rVV10 single point, 2 runs (137 atoms): 256 to 339 s each on 8 vCPUs (AMD EPYC).", "run in the DFT code that needed more memory: 224 s on 8 vCPUs (AMD EPYC).", "r²SCAN+rVV10 single point (137 atoms): 315 s on 16 vCPUs (AMD EPYC).", "rev-vdW-DF2 and RPBE single points (137 atoms): 69 s on 8 vCPUs (AMD EPYC).", "HSE06 single point (137 atoms): 15 s on one H200.", "ωB97M-V single point (137 atoms): 30 s on one H200."]}